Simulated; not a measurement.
{"formula": "In2S5", "space_group": "Cc", "property": "lattice thermal conductivity", "of": {"temperature_K": 600}, "method": {"name": "the phonons' Boltzmann equation with three-phonon, four-phonon and isotope scattering, and wave-like tunnelling between branches, on forces from r²SCAN+rVV10", "program": "The DFT code, phono3py 4.13 and FourPhonon 1.3, with our own scripts for the force constants", "known_error": "In our tests near 300 K, some in PBEsol, crystals that were too anharmonic for this method or had imaginary modes came out at 0.3 to 4 times the measured value."}, "notes": ["An element's sites are numbered in the order in which the structure lists them.", "Wavevectors q are in the reciprocal axes of the conventional cell.", "The remaining notes are on the crystal's structure and ground state.", "The gap in r²SCAN+rVV10 is typically 20 to 30% too narrow, by our tests."], "caution": "Some of these results are doubtful; see the notes after them.", "values": {"conductivity_W_per_m_K": null}, "structure": {"cell": {"a": 3.98, "b": 14.93, "c": 11.157, "beta": 94.26}, "sites": [["In", "4a", 0, 0.0127, 0], ["In", "4a", 0.0507, 0.3765, 0.7427], ["S", "4a", 0.0512, 0.0199, 0.2612], ["S", "4a", 0.1035, 0.3167, 0.1374], ["S", "4a", 0.3729, 0.3509, 0.9906], ["S", "4a", 0.4358, 0.2819, 0.2788], ["S", "4a", 0.4979, 0.1122, 1.0104]], "relaxed_in": "r²SCAN+rVV10", "starting_structure": "a guess, made by putting other elements into another crystal's structure, and relaxing or resizing it with learned potentials"}, "ground_state": {"method": "r²SCAN+rVV10", "program": "dft", "energy_above_hull_meV_per_atom": 73, "magnetic_order": "none"}, "notes_on_the_results": {"notes": ["The conductivity isn't settled, since at 600 K the calculated widths of its phonons are on average 11.7% of their frequencies, and we trust this perturbation theory only up to 8%. Without four-phonon scattering, whose calculated rates are unsure once they are so high, the mean width would be 6.0%. The fitted force constants give no imaginary phonon.", "The solution itself came to 0.47 W/(m K), as a mean over directions. That and the figures below may be far off, and count as no values. In our tests, crystals that were too anharmonic mostly came out at 0.4 to 0.9 times their measured conductivities, but CuI at 4 times. The force constants were fitted to the forces in 142 randomly displaced supercells, with Born charges found by perturbation theory with r²SCAN.", "By direction, the solution came to 0.58 W/(m K) along a, 0.34 along b and 0.51 along c.", "The heat capacity is 1.71 MJ/(m³ K). In displacements as large as classical thermal motion's, the cubic forces are 27% of the harmonic ones. The strongest bonds set that figure, which says little of a loosely held atom. Over all the modes, most of which carry little heat, the phonons' widths are on average 11.7% of their frequencies, and would be 6.0% without four-phonon scattering. Four-phonon collisions make 35% of the scattering of those that carry the heat.", "Half of the heat is carried by phonons below 42 cm⁻¹, and nine tenths below 127, in a spectrum that reaches 473 and whose widest gap runs from 340 to 420. Half is carried by free paths of over 2.1 nm, in modes that hold 1.5% of the heat capacity. Half is carried by phonons that are faster than 1.5 km/s, and half by those that live longer than 1.4 ps. These medians follow whichever modes still carry the heat, so more scattering can raise them.", "By frequency, in steps of 25 cm⁻¹ from zero, the shares of the heat are 31, 26, 10, 13, 9, 3, 0, 0, 1 and 1%, with 5% above 250. By branch, counted from the lowest at each wavevector, the first 6 carry 20, 22, 11, 4, 3 and 3%, and the other 36 together 37%.", "These are the 8 modes with the largest shares of the heat on this mesh of 450 wavevectors, each with its number of equivalent wavevectors, its frequency, speed and lifetime, and their joint share: branch 1 at q = (0, 1/3, 0), ×2, 12 cm⁻¹, 1.6 km/s, 24 ps, 3.1%; branch 2 at q = (0, 1/3, 1/5), ×4, 18 cm⁻¹, 1.9 km/s, 10 ps, 3.0%; branch 1 at q = (1/15, 0, 0), ×2, 8 cm⁻¹, 1.6 km/s, 31 ps, 2.7%; branch 2 at q = (0, 0, 1/5), ×2, 14 cm⁻¹, 2.2 km/s, 11 ps, 2.2%; branch 2 at q = (1/15, 1/3, −1/5), ×4, 23 cm⁻¹, 2.0 km/s, 6.4 ps, 1.8%; branch 3 at q = (1/15, 0, 0), ×2, 21 cm⁻¹, 3.5 km/s, 4.0 ps, 1.8%; branch 1 at q = (0, 0, 1/5), ×2, 12 cm⁻¹, 1.9 km/s, 11 ps, 1.6%; branch 3 at q = (0, 1/3, 0), ×2, 24 cm⁻¹, 3.0 km/s, 3.2 ps, 1.5%. The modes nearest Γ also stand for the longer waves that the mesh misses, so their shares, and those of the lowest frequencies, depend on the mesh. The four-phonon rates are sampled at random, so the lifetime and share of a mode that is scattered mostly that way can be far off.", "It would be 38% higher without four-phonon scattering, the same with one isotope of each element, and the same by relaxation times, which treat every collision as resisting the flow. Tunnelling between modes gives 50% of it, or 0.24 W/(m K), which is left out of the shares of the heat above. Our own correction for the longest sound waves, which phono3py's mesh samples poorly, gives 6% of the conductivity. In grains of 100 nm, whose walls scatter every phonon, it is 0.46 W/(m K), or 98% as much. Of the heat in those grains, tunnelling aside, half is carried below 46 cm⁻¹ and nine tenths below 131, and the lowest three branches carry 49%. With the bulk crystal's tunnelling, the conductivity within such a grain is 0.56 W/(m K) along a, 0.32 along b and 0.49 along c. Tunnelling isn't calculated again for the mean values without four-phonon scattering, with one isotope of each element and in grains, but is held at 0.24 W/(m K).", "By the fitted force constants, the lowest optical mode at Γ is 35 cm⁻¹, with 83% of its kinetic energy on In (68% on In1 and 16% on In2) and 17% on S; and the lowest mode of the waves that double the cell, at q = (0, 0, 1/2), is 26 cm⁻¹, with 62% of its kinetic energy on In (36% on In1 and 26% on In2) and 38% on S. Under 40 cm⁻¹ the fit can be off by tens of cm⁻¹, and can hide a weak instability.", "At 600 K its phonons are strongly damped. Heat then also shifts their frequencies, which is left out, and can change the value by a third or more.", "A separate calculation of its harmonic spectrum, by frozen waves, found no imaginary mode at its own wavevectors.", "The remaining notes are on the crystal's structure and ground state.", "The crystal's strongest bonds, judged by their lengths, formed layers before its relaxation, and now form a three-dimensional network.", "Learned potentials relaxed some other structures of this formula and put them higher, and DFT didn't calculate them, so one may still be lower."]}, "run_times": {"this_property": ["Drawing of randomly displaced supercells: 2 s on 4 vCPUs (Intel Xeon).", "r²SCAN+rVV10 single point, 146 runs: from 8 s (56 atoms, 4 k-points) to 43 s (70 atoms, 2×2×2 k-mesh) on 16 vCPUs, summing to 38 min.", "r²SCAN DFPT permittivity and Born charges with their ground state (14 atoms, 96 k-points, further k-points of its own for the field's response): 47 s on 16 vCPUs (AMD EPYC).", "phono3py and FourPhonon, phonon Boltzmann transport with three-phonon scattering and randomly sampled four-phonon processes, after a fit of force constants to given forces (14 atoms, 450 three-phonon q-points): 8.1 min on 16 vCPUs (AMD EPYC).", "Together these used 13 vCPU-hours."]}}